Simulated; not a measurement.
{"formula": "AgCu2PS4", "space_group": "Pmn2_1", "property": "shifts of the vibrations at Γ with pressure", "method": {"name": "harmonic modes at Γ, from force constants by perturbation theory in r²SCAN, in cells with 2% less and more volume, with the shape and atoms relaxed", "program": "The DFT code, with our own scripts for the modes and their slopes", "known_error": "In our tests on 14 insulators without moments, half of 62 measured slopes, all under 10 cm⁻¹ per GPa, were met within 0.4, and nine in ten within 1.1."}, "notes": ["A Grüneisen parameter is −d ln ν/d ln V, and a slope is that times the frequency over the bulk modulus, both at zero pressure and 0 K.", "Under 50 cm⁻¹ neither a Grüneisen parameter nor a slope counts as a value, since a small error in the forces can change them much.", "In our tests, two codes' Grüneisen parameters differed by up to 0.15 for lines above 170 cm⁻¹, and mostly by up to 0.4 for those from 90 to 150, and none under 90 was compared. For a line near 90 cm⁻¹ that pressure softens fast, they were −5.9 and −4.4.", "Polar modes are taken at their transverse frequencies.", "The remaining notes are on the crystal's structure and ground state.", "r²SCAN puts Cu's and Ag's filled d levels too high, so such a compound's gap is typically 0.6 to 1.1 eV too narrow, and can close."], "structure": {"cell": {"a": 7.634, "b": 6.267, "c": 6.176}, "sites": [["Ag", "2a", 0, 0.1481, 0], ["Cu", "4b", 0.2486, 0.3189, 0.501], ["P", "2a", 0, 0.813, 0.5087], ["S", "2a", 0, 0.1344, 0.5936], ["S", "2a", 0, 0.7789, 0.1741], ["S", "4b", 0.2204, 0.6624, 0.6334]], "relaxed_in": "r²SCAN", "starting_structure": "a calculated one from the Materials Project"}, "values": {"highest_mode_slope_cm-1_per_GPa": 7.3, "highest_mode_gruneisen_parameter": 1.13, "least_gruneisen_parameter_of_modes_from_50_cm-1": -0.2, "modes": [{"frequency_cm-1": 39, "symmetry": "A2", "allowed_in": "Raman", "gruneisen_parameter": null, "slope_cm-1_per_GPa": null, "kinetic_energy_and_motion": "Ag 82%"}, {"frequency_cm-1": 45, "symmetry": "B1", "allowed_in": "Raman and infrared", "gruneisen_parameter": null, "slope_cm-1_per_GPa": null, "kinetic_energy_and_motion": "Ag 54%, Cu 33%"}, {"frequency_cm-1": 53, "symmetry": "A1", "allowed_in": "Raman and infrared", "gruneisen_parameter": 0.8, "slope_cm-1_per_GPa": 0.5, "kinetic_energy_and_motion": "Ag 89%"}, {"frequency_cm-1": 58, "symmetry": "B2", "allowed_in": "Raman and infrared", "gruneisen_parameter": 1.1, "slope_cm-1_per_GPa": 0.8, "kinetic_energy_and_motion": "Ag 64%, Cu 24%"}, {"frequency_cm-1": 60, "symmetry": "A2", "allowed_in": "Raman", "gruneisen_parameter": -0.2, "slope_cm-1_per_GPa": -0.2, "kinetic_energy_and_motion": "Cu 79%, S 21%"}, {"frequency_cm-1": 66, "symmetry": "A1", "allowed_in": "Raman and infrared", "gruneisen_parameter": 0.2, "slope_cm-1_per_GPa": 0.2, "kinetic_energy_and_motion": "Cu 49%, Ag 34%, S 16%"}, {"frequency_cm-1": 69, "symmetry": "B2", "allowed_in": "Raman and infrared", "gruneisen_parameter": 0.8, "slope_cm-1_per_GPa": 0.7, "kinetic_energy_and_motion": "Ag 80%"}, {"frequency_cm-1": 79, "symmetry": "B1", "allowed_in": "Raman and infrared", "gruneisen_parameter": 1.4, "slope_cm-1_per_GPa": 1.4, "kinetic_energy_and_motion": "Cu 88%"}, {"frequency_cm-1": 86, "symmetry": "A2", "allowed_in": "Raman", "gruneisen_parameter": 1.3, "slope_cm-1_per_GPa": 1.5, "kinetic_energy_and_motion": "Cu 88%"}, {"frequency_cm-1": 96, "symmetry": "A1", "allowed_in": "Raman and infrared", "gruneisen_parameter": 1.5, "slope_cm-1_per_GPa": 1.9, "kinetic_energy_and_motion": "Cu 54%, Ag 28%"}, {"frequency_cm-1": 102, "symmetry": "A2", "allowed_in": "Raman", "gruneisen_parameter": 1.8, "slope_cm-1_per_GPa": 2.3, "kinetic_energy_and_motion": "Cu 90%"}, {"frequency_cm-1": 105, "symmetry": "B2", "allowed_in": "Raman and infrared", "gruneisen_parameter": 1.5, "slope_cm-1_per_GPa": 2.0, "kinetic_energy_and_motion": "Cu 75%, S 16%"}, {"frequency_cm-1": 114, "symmetry": "B1", "allowed_in": "Raman and infrared", "gruneisen_parameter": 2.1, "slope_cm-1_per_GPa": 3.1, "kinetic_energy_and_motion": "Cu 89%"}, {"frequency_cm-1": 115, "symmetry": "A1", "allowed_in": "Raman and infrared", "gruneisen_parameter": 2.2, "slope_cm-1_per_GPa": 3.3, "kinetic_energy_and_motion": "Cu 86%"}, {"frequency_cm-1": 126, "symmetry": "B2", "allowed_in": "Raman and infrared", "gruneisen_parameter": 2.4, "slope_cm-1_per_GPa": 3.9, "kinetic_energy_and_motion": "Cu 84%"}, {"frequency_cm-1": 150, "symmetry": "B1", "allowed_in": "Raman and infrared", "gruneisen_parameter": 2.4, "slope_cm-1_per_GPa": 4.7, "kinetic_energy_and_motion": "S 46%, Cu 24%, P 18%"}, {"frequency_cm-1": 153, "symmetry": "B2", "allowed_in": "Raman and infrared", "gruneisen_parameter": 2.2, "slope_cm-1_per_GPa": 4.3, "kinetic_energy_and_motion": "S 48%, Cu 35%"}, {"frequency_cm-1": 164, "symmetry": "A2", "allowed_in": "Raman", "gruneisen_parameter": 1.8, "slope_cm-1_per_GPa": 3.9, "kinetic_energy_and_motion": "S 62%, P 26%"}, {"frequency_cm-1": 182, "symmetry": "A1", "allowed_in": "Raman and infrared", "gruneisen_parameter": 2.52, "slope_cm-1_per_GPa": 5.9, "kinetic_energy_and_motion": "S 44%, Cu 38%"}, {"frequency_cm-1": 187, "symmetry": "A1", "allowed_in": "Raman and infrared", "gruneisen_parameter": 2.04, "slope_cm-1_per_GPa": 5.0, "kinetic_energy_and_motion": "S 50%, Cu 24%, P 23%"}, {"frequency_cm-1": 199, "symmetry": "A1", "allowed_in": "Raman and infrared", "gruneisen_parameter": 1.62, "slope_cm-1_per_GPa": 4.2, "kinetic_energy_and_motion": "S 88%"}, {"frequency_cm-1": 205, "symmetry": "B2", "allowed_in": "Raman and infrared", "gruneisen_parameter": 2.0, "slope_cm-1_per_GPa": 5.3, "kinetic_energy_and_motion": "S 55%, P 22%, Cu 19%"}, {"frequency_cm-1": 227, "symmetry": "B2", "allowed_in": "Raman and infrared", "gruneisen_parameter": 2.04, "slope_cm-1_per_GPa": 6.0, "kinetic_energy_and_motion": "S 79%, Cu 16%"}, {"frequency_cm-1": 231, "symmetry": "A2", "allowed_in": "Raman", "gruneisen_parameter": 1.97, "slope_cm-1_per_GPa": 5.9, "kinetic_energy_and_motion": "S 88%"}, {"frequency_cm-1": 235, "symmetry": "B1", "allowed_in": "Raman and infrared", "gruneisen_parameter": 2.21, "slope_cm-1_per_GPa": 6.7, "kinetic_energy_and_motion": "S 84%"}, {"frequency_cm-1": 241, "symmetry": "A2", "allowed_in": "Raman", "gruneisen_parameter": 2.49, "slope_cm-1_per_GPa": 7.8, "kinetic_energy_and_motion": "S 81%, Cu 17%"}, {"frequency_cm-1": 259, "symmetry": "B2", "allowed_in": "Raman and infrared", "gruneisen_parameter": 1.5, "slope_cm-1_per_GPa": 5.0, "kinetic_energy_and_motion": "S 90%"}, {"frequency_cm-1": 266, "symmetry": "A1", "allowed_in": "Raman and infrared", "gruneisen_parameter": 1.47, "slope_cm-1_per_GPa": 5.1, "kinetic_energy_and_motion": "S 95%"}, {"frequency_cm-1": 275, "symmetry": "B1", "allowed_in": "Raman and infrared", "gruneisen_parameter": 1.86, "slope_cm-1_per_GPa": 6.6, "kinetic_energy_and_motion": "S 98%"}, {"frequency_cm-1": 280, "symmetry": "B2", "allowed_in": "Raman and infrared", "gruneisen_parameter": 0.8, "slope_cm-1_per_GPa": 2.9, "kinetic_energy_and_motion": "S 85%"}, {"frequency_cm-1": 282, "symmetry": "A1", "allowed_in": "Raman and infrared", "gruneisen_parameter": 1.03, "slope_cm-1_per_GPa": 3.8, "kinetic_energy_and_motion": "S 84%"}, {"frequency_cm-1": 290, "symmetry": "B1", "allowed_in": "Raman and infrared", "gruneisen_parameter": 1.71, "slope_cm-1_per_GPa": 6.4, "kinetic_energy_and_motion": "S 85%"}, {"frequency_cm-1": 297, "symmetry": "A2", "allowed_in": "Raman", "gruneisen_parameter": 1.83, "slope_cm-1_per_GPa": 7.0, "kinetic_energy_and_motion": "S 88%"}, {"frequency_cm-1": 301, "symmetry": "A1", "allowed_in": "Raman and infrared", "gruneisen_parameter": 1.25, "slope_cm-1_per_GPa": 4.9, "kinetic_energy_and_motion": "S 84%"}, {"frequency_cm-1": 313, "symmetry": "A2", "allowed_in": "Raman", "gruneisen_parameter": 1.63, "slope_cm-1_per_GPa": 6.6, "kinetic_energy_and_motion": "S 92%"}, {"frequency_cm-1": 314, "symmetry": "B1", "allowed_in": "Raman and infrared", "gruneisen_parameter": 1.61, "slope_cm-1_per_GPa": 6.6, "kinetic_energy_and_motion": "S 86%"}, {"frequency_cm-1": 315, "symmetry": "B2", "allowed_in": "Raman and infrared", "gruneisen_parameter": 1.31, "slope_cm-1_per_GPa": 5.3, "kinetic_energy_and_motion": "S 94%"}, {"frequency_cm-1": 373, "symmetry": "B2", "allowed_in": "Raman and infrared", "gruneisen_parameter": 1.29, "slope_cm-1_per_GPa": 6.3, "kinetic_energy_and_motion": "S 100%"}, {"frequency_cm-1": 383, "symmetry": "A1", "allowed_in": "Raman and infrared", "gruneisen_parameter": 1.23, "slope_cm-1_per_GPa": 6.1, "kinetic_energy_and_motion": "S 100%"}, {"frequency_cm-1": 472, "symmetry": "A1", "allowed_in": "Raman and infrared", "gruneisen_parameter": 1.34, "slope_cm-1_per_GPa": 8.2, "kinetic_energy_and_motion": "P 59%, S 41%; stretches P–S"}, {"frequency_cm-1": 474, "symmetry": "A1", "allowed_in": "Raman and infrared", "gruneisen_parameter": 1.18, "slope_cm-1_per_GPa": 7.2, "kinetic_energy_and_motion": "P 60%, S 40%; stretches P–S"}, {"frequency_cm-1": 480, "symmetry": "B1", "allowed_in": "Raman and infrared", "gruneisen_parameter": 1.13, "slope_cm-1_per_GPa": 7.0, "kinetic_energy_and_motion": "P 61%, S 39%; stretches P–S"}, {"frequency_cm-1": 494, "symmetry": "A2", "allowed_in": "Raman", "gruneisen_parameter": 1.04, "slope_cm-1_per_GPa": 6.7, "kinetic_energy_and_motion": "P 61%, S 39%; stretches P–S"}, {"frequency_cm-1": 494, "symmetry": "B2", "allowed_in": "Raman and infrared", "gruneisen_parameter": 1.21, "slope_cm-1_per_GPa": 7.8, "kinetic_energy_and_motion": "P 63%, S 37%; stretches P–S"}, {"frequency_cm-1": 501, "symmetry": "B2", "allowed_in": "Raman and infrared", "gruneisen_parameter": 1.13, "slope_cm-1_per_GPa": 7.3, "kinetic_energy_and_motion": "P 63%, S 37%; stretches P–S"}], "bulk_modulus_GPa": 77, "percent_change_of_axes_for_1_percent_of_volume": {"a": 0.34, "b": 0.39, "c": 0.28}}, "ground_state": {"method": "r²SCAN", "program": "dft", "energy_above_hull_meV_per_atom": 0, "magnetic_order": "none"}, "notes_on_the_results": {"notes": ["A separate calculation of its harmonic spectrum, by frozen waves, found no imaginary mode at its own wavevectors."]}, "run_times": {"this_property": ["r²SCAN relaxation in a fixed cell, 6 runs (16 atoms, 150 k-points): from 20 s (1 step) to 60 s (5 steps) on 16 vCPUs (AMD EPYC), summing to 3.6 min.", "r²SCAN DFPT Γ-point phonons with their ground state, 3 runs (16 atoms, 54 k-points): 54 to 64 s each on 16 vCPUs (AMD EPYC), summing to 2.9 min.", "Together these used 1.7 vCPU-hours."]}}